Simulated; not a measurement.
{"formula": "GaMoO4F", "space_group": "P4/nmm", "property": "band gap", "method": {"name": "HSE06, without phonons or spin–orbit coupling, but for the values that name the coupling", "program": "dft"}, "notes": ["HSE06's band edges were sought on its k-mesh, at points where the ground state's bands lie at or near their edges, and where its own levels pointed to a narrower gap. So a place that symmetry doesn't fix is usually taken from those bands, and is only rough.", "Coordinates of k are in the reciprocal axes of the conventional cell."], "structure": {"origin_choice": 2, "cell": {"a": 6.774, "c": 3.977}, "sites": [["Ga", "2c", 0.25, 0.25, 0.2578], ["Mo", "2a", 0.75, 0.25, 0], ["O", "8i", 0.25, 0.5345, 0.2478], ["F", "2c", 0.25, 0.25, 0.7467]], "relaxed_in": "r²SCAN", "starting_structure": "a calculated one from the Open Quantum Materials Database"}, "values": {"band_gap_eV": 4.47, "gap_type": "indirect", "valence_top_at": "Γ", "conduction_bottom_at": "near k = (0, 0, 0.3)", "least_direct_gap_eV": 4.59, "least_direct_gap_at": "Γ", "band_gap_with_spin_orbit_eV": 4.47}, "ground_state": {"method": "r²SCAN", "program": "dft", "energy_above_hull_meV_per_atom": 19, "band_gap_eV": 3.42, "magnetic_order": "none"}, "notes_on_the_results": {"notes": ["Spin–orbit coupling doesn't change the gap in r²SCAN on this structure, and so is taken not to change HSE06's."], "on_the_method": {"known_error": "In our tests on 35 oxides of early transition metals to which it gave over 4 eV, HSE06's gap was always wider than the measured one, mostly an edge of absorption, by 1.0 eV on average."}}, "run_times": {"this_property": ["HSE06 single point with band energies (14 atoms, 45 k-points, bands at 6 k-points): 15 s on 16 vCPUs (AMD EPYC).", "r²SCAN+SOC single point with band energies (14 atoms, 48 k-points, with a search for the band edges over many further k-points): 9 s on 16 vCPUs (AMD EPYC).", "Together these used 6.4 vCPU-minutes.", "Of these, the runs added for a study of the band edges with spin–orbit coupling (methods run: r²SCAN+SOC) used 2.4 vCPU-minutes.", "A calculation may also rest on runs that weren't added for it."]}}